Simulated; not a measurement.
{"series": "The hops that limit the travel of guests with a vacancy of Ga in zinc-blende GaAs, at the charge -2", "what_changes": "the guest", "about": "These values are gathered from the members' own records, and the series may have further members that aren't given here. A pair of members is compared in the methods that have both. The methods disagree on it if two put it in opposite orders, each by more than any stated margin, and it's otherwise too close to tell if one is within that margin. Signs are counted likewise. A percentage is null where the mean size is within the margin. Agreement between methods doesn't show that they're right.", "quantities": [{"quantity": "the migration volume, in Å³", "methods_and_checks": ["Plane-wave PAW DFT, from supercells' stresses, with each method on its own lattice. This kind missed its check against measurements. The main methods missed five measured migration volumes, all small, by 93% of their mean size on average. Only one was in a host with a gap, germanium, where r²SCAN has the right sign but over twice the size. No saddle's anisotropy was checked. A migration volume can depend on the supercell's size, mostly in oxides and Ge. In r²SCAN a larger supercell changed 13 of 77 migration volumes by over 10% and 0.5 Å³, with a median of 19% among those. Ten of them were among the 32 in oxides, and two among the five in Ge."], "members": [{"member": "Ge on a site of Ga paired with a vacancy of Ga", "note": "The atom that moves most is Ge.", "r²SCAN": 1.4, "HSE06": 0.8, "PBEsol": 1.7}, {"member": "Hf on a site of Ga paired with a vacancy of Ga", "note": "The atom that moves most is Ga.", "r²SCAN": 1.9, "HSE06": 1.6, "PBEsol": 1.9}, {"member": "Si on a site of Ga paired with a vacancy of Ga", "note": "The atom that moves most is Si.", "r²SCAN": -0.8, "HSE06": -1.7, "PBEsol": -1.0}, {"member": "Sn on a site of Ga paired with a vacancy of Ga", "note": "The atom that moves most is Ga.", "r²SCAN": 2.2, "HSE06": 1.7, "PBEsol": 2.6}, {"member": "Ti on a site of Ga paired with a vacancy of Ga", "note": "The atom that moves most is Ga.", "r²SCAN": 1.8, "HSE06": 1.5, "PBEsol": 2.8}, {"member": "Zr on a site of Ga paired with a vacancy of Ga", "note": "The atom that moves most is Ga.", "r²SCAN": 8.6, "HSE06": 8.5, "PBEsol": 7.9}], "agreement": {"margin": 0.7, "all methods": {"on_each_member's_sign": {"agree": 6, "disagree": 0}, "on_each_pair's_order": {"agree": 10, "disagree": 0, "too_close_to_tell": 5}}, "HSE06 against r²SCAN": {"on_each_member's_sign": {"agree": 6, "disagree": 0}, "on_each_pair's_order": {"agree": 10, "disagree": 0, "too_close_to_tell": 5}, "mean_difference": -0.45, "mean_absolute_difference_as_percent_of_the_mean_size": 16.2, "mean_absolute_difference_in_changes_between_members_as_percent_of_their_mean_size": 10.3}, "PBEsol against r²SCAN": {"on_each_member's_sign": {"agree": 6, "disagree": 0}, "on_each_pair's_order": {"agree": 10, "disagree": 0, "too_close_to_tell": 5}, "mean_difference": 0.133, "mean_absolute_difference_as_percent_of_the_mean_size": 15.6, "mean_absolute_difference_in_changes_between_members_as_percent_of_their_mean_size": 21.4}}}]}